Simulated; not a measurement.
{"formula": "C14H16O5", "space_group": "P-1", "property": "spin–orbit splittings at the band edges", "method": {"name": "r²SCAN with spin–orbit coupling", "program": "dft", "known_error": "In our tests on 11 semiconductors with no atom heavier than tellurium, r²SCAN's split-off energies were typically 5% under the measured ones (in Carrier and Wei, arXiv:cond-mat/0403409), while its gaps are usually too narrow, and its spin splittings have had only one test against measurement (Sakano et al., arXiv:1205.3005)."}, "notes": ["The bands, and so the gap, were made self-consistent with spin–orbit coupling, with no atom moved.", "The crystal has an inversion, which with time reversal keeps every level twofold, so no band's spins are split.", "Coordinates of k are in the reciprocal axes of the conventional cell.", "The remaining notes are on the crystal's structure and ground state.", "In a crystal of molecules, the gap in r²SCAN+rVV10 was typically 35 to 45% narrower than by G₀W₀ in our tests."], "values": {"r²SCAN_gap_without_the_coupling_eV": 3.25, "r²SCAN_gap_with_the_coupling_eV": 3.25, "valence_top_at": "zone-boundary point k = (0, 0.5, 0)", "conduction_bottom_at": "near k = (−0.19, 0.38, 0.21)", "valence_spin_splitting_meV": 0, "valence_spin_splitting_coefficient_α_eV_Å": 0, "conduction_spin_splitting_meV": 0, "conduction_spin_splitting_coefficient_α_eV_Å": 0}, "structure": {"cell": {"a": 6.379, "b": 9.649, "c": 10.888, "alpha": 69.45, "beta": 84.65, "gamma": 72.94}, "sites": [["C", "2i", 0.0242, 0.253, 0.3768], ["C", "2i", 0.0473, 0.2294, 0.1049], ["C", "2i", 0.0717, 0.1994, 0.9789], ["C", "2i", 0.1018, 0.13, 0.7485], ["C", "2i", 0.1024, 0.8279, 0.196], ["C", "2i", 0.1169, 0.7941, 0.0814], ["C", "2i", 0.2116, 0.5313, 0.583], ["C", "2i", 0.2376, 0.1848, 0.3165], ["C", "2i", 0.2438, 0.237, 0.1666], ["C", "2i", 0.2753, 0.1612, 0.9205], ["C", "2i", 0.2762, 0.4002, 0.1228], ["C", "2i", 0.2898, 0.126, 0.8063], ["C", "2i", 0.3978, 0.4014, 0.2389], ["C", "2i", 0.422, 0.2437, 0.3459], ["H", "2i", 0.1133, 0.1026, 0.6594], ["H", "2i", 0.1169, 0.4863, 0.1063], ["H", "2i", 0.1533, 0.5663, 0.4827], ["H", "2i", 0.1638, 0.9961, 0.427], ["H", "2i", 0.2485, 0.8226, 0.2431], ["H", "2i", 0.2733, 0.7619, 0.0356], ["H", "2i", 0.2477, 0.4073, 0.6289], ["H", "2i", 0.3014, 0.4911, 0.2767], ["H", "2i", 0.3534, 0.5723, 0.5827], ["H", "2i", 0.3664, 0.4243, 0.0311], ["H", "2i", 0.3934, 0.159, 0.145], ["H", "2i", 0.4238, 0.1564, 0.9645], ["H", "2i", 0.4477, 0.0957, 0.7614], ["H", "2i", 0.4233, 0.8376, 0.6669], ["H", "2i", 0.4417, 0.5798, 0.7893], ["H", "2i", 0.5016, 0.1522, 0.5305], ["O", "2i", 0.0361, 0.5952, 0.6593], ["O", "2i", 0.0691, 0.8287, 0.5394], ["O", "2i", 0.1308, 0.7512, 0.8414], ["O", "2i", 0.2858, 0.0225, 0.3718], ["O", "2i", 0.4111, 0.2503, 0.4738]], "relaxed_in": "r²SCAN+rVV10", "starting_structure": "a measured one from the Crystallography Open Database"}, "ground_state": {"method": "r²SCAN+rVV10", "program": "dft", "energy_above_hull_meV_per_atom": 194, "magnetic_order": "none"}, "notes_on_the_results": {"notes": ["Without the coupling, neither edge is a threefold level that lies clear of the other bands, so no split-off energy is given.", "The remaining notes are on the crystal's structure and ground state.", "Its volume ends 6% smaller than in the measured structure from which it began. The calculation leaves out thermal and zero-point expansion."]}, "run_times": {"this_property": ["r²SCAN single point, 2 runs (70 atoms): 12 s (24 k-points) and 35 s (72 k-points) on 16 vCPUs (Intel Xeon).", "r²SCAN single point with band energies, 2 runs (70 atoms, 24 k-points): 11 s (bands at 37 k-points) and 29 s (bands at 85 k-points) on 16 vCPUs.", "r²SCAN+SOC single point with band energies (70 atoms, 24 k-points, with a search for the band edges over many further k-points): 68 s on 16 vCPUs (Intel Xeon).", "Together these used 41 vCPU-minutes."]}}